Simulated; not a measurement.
{"formula": "C20H16Br2CuN8S2", "space_group": "P-1", "property": "band gap", "method": {"name": "HSE06, without phonons or spin–orbit coupling", "program": "dft", "known_error": "In our tests on 44 magnetic insulators of 3d metals, HSE06 missed the measured gap, mostly an edge of absorption, by 0.7 eV on average, and was usually too wide."}, "notes": ["The least direct gap is taken within one spin.", "HSE06's band edges were sought on its k-mesh, at points where the ground state's bands lie at or near their edges, and where its own levels pointed to a narrower gap. So a place that symmetry doesn't fix is usually taken from those bands, and is only rough.", "Excitations within a partly filled d shell can absorb light far below this gap.", "Coordinates of k are in the reciprocal axes of the conventional cell.", "The remaining notes are on the crystal's structure and ground state.", "r²SCAN binds monovalent Cu in halides too weakly against divalent Cu and the metal, by 0.3 to 0.5 eV for each Cu atom in our tests against measurement. So it makes the real CuCl, CuBr and CuI unstable, and halides with less Cu too stable.", "r²SCAN+rVV10 can choose the wrong magnetic order, or give one to a crystal that really has none."], "caution": "The crystal's structure or ground state is in some doubt; see the notes after the results.", "values": {"band_gap_eV": 2.84, "gap_type": "between opposite spins", "valence_top_at": "near k = (0, 0.33, 0)", "conduction_bottom_at": "zone-boundary point k = (−0.5, 0.5, 0.5)", "least_direct_gap_eV": 2.88, "least_direct_gap_at": "Γ", "sizes_of_the_largest_moments_within_atomic_spheres_μB": {"Cu": 0.63}}, "structure": {"cell": {"a": 6.627, "b": 8.34, "c": 11.255, "alpha": 98.4, "beta": 105.22, "gamma": 108.41}, "sites": [["Cu", "1a", 0, 0, 0], ["C", "2i", 0.0242, 0.8028, 0.2008], ["C", "2i", 0.0183, 0.4481, 0.7123], ["C", "2i", 0.0706, 0.6253, 0.692], ["C", "2i", 0.1953, 0.0112, 0.3771], ["C", "2i", 0.2972, 0.1062, 0.51], ["C", "2i", 0.3208, 0.0201, 0.6078], ["C", "2i", 0.373, 0.2887, 0.5405], ["C", "2i", 0.4166, 0.1154, 0.7339], ["C", "2i", 0.4687, 0.383, 0.6666], ["C", "2i", 0.4901, 0.2968, 0.7636], ["N", "2i", 0.066, 0.9537, 0.1695], ["N", "2i", 0.0815, 0.6922, 0.38], ["N", "2i", 0.1041, 0.8331, 0.3295], ["N", "2i", 0.1728, 0.0831, 0.2799], ["H", "2i", 0.0239, 0.3078, 0.2682], ["H", "2i", 0.0263, 0.617, 0.5904], ["H", "2i", 0.2501, 0.7029, 0.7391], ["H", "2i", 0.2651, 0.8794, 0.5844], ["H", "2i", 0.3547, 0.3544, 0.4645], ["H", "2i", 0.4339, 0.0485, 0.8096], ["H", "2i", 0.4387, 0.6289, 0.138], ["H", "2i", 0.4738, 0.4755, 0.309], ["S", "2i", 0.0975, 0.4171, 0.867], ["Br", "2i", 0.366, 0.2284, 0.0636]], "relaxed_in": "r²SCAN+rVV10", "starting_structure": "a measured one from the Crystallography Open Database"}, "ground_state": {"method": "r²SCAN+rVV10", "program": "dft", "energy_above_hull_meV_per_atom": 296, "band_gap_eV": 1.3, "magnetic_order": "ferromagnetic", "kind_of_order_is_decided_in_this_method": false}, "notes_on_the_results": {"notes": ["The valence top is in the majority spin, and the conduction bottom in the other.", "The remaining notes are on the crystal's structure and ground state.", "Its volume ends 5% smaller than in the measured structure from which it began. The calculation leaves out thermal and zero-point expansion.", "The magnetic order is undecided, since the lowest states are too close to rank with confidence.", "The gap depends on the order: in r²SCAN+rVV10 and on the same k-points, another state, with opposed spins and no net moment, has a gap that is 0.06 eV wider."]}, "run_times": {"this_property": ["HSE06 single point with band energies (49 atoms, 18 k-points, bands at 7 k-points, spin-polarised): 1.7 min on 32 vCPUs (Intel Xeon)."]}}